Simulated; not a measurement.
{"formula": "CoNi2Zn", "space_group": "Pmmm", "property": "electric field gradients and quadrupole couplings", "method": {"name": "r²SCAN", "program": "our DFT code", "known_error": "In our tests on 74 crystals, none a known magnet or with a U, 83 quadrupole couplings lay typically 10% from the measured ones, but small ones can be far off, and in four salts with nearly degenerate d orbitals Fe's Mössbauer splittings were mostly 1.6 to 3 times too large."}, "notes": ["The gradients are for atoms at rest. Vzz is the tensor's principal value of largest size. A coupling is the size of eQVzz/h, for the isotope's tabulated quadrupole moment Q (Stone, IAEA, INDC(NDS)-0833, 2021).", "The gradient at Ni is less sure than the known error says. In our repeats of gradients over 0.3 × 10²¹ V/m² that passed our other checks, our DFT code's and VASP's sizes differed by over a quarter at 17 of 48 sites of Ni and 12 of 44 of Ir, against 4% of all others.", "The gradients are those of the magnetic state, whose order, uneven filling of the orbitals or slight distortion can give a site a gradient or an asymmetry that the structure's symmetry forbids. Where it makes a site's atoms differ, the largest is given. An NQR line leaves out the hyperfine field of that order, which would split it.", "The remaining notes are on the crystal's structure and ground state.", "r²SCAN puts the magnetic metals Cr, Fe and Co too low in energy beside many of their compounds, so one that has been made can seem unstable, most of all where that element is among its competing phases.", "r²SCAN can give a metal moments that are too large, or that the real one lacks, and can choose the wrong order."], "caution": "Some of these results are doubtful; see the notes after them.", "structure": {"cell": {"a": 2.54, "b": 3.458, "c": 5.094}, "sites": [["Co", "1a", 0, 0, 0], ["Ni", "2t", 0.5, 0.5, 0.2407], ["Zn", "1c", 0, 0, 0.5]], "relaxed_in": "r²SCAN", "starting_structure": "a calculated one from the Alexandria database"}, "values": {"sites": {"Co": {"Vzz_1e21_V_per_m2": 3.98, "asymmetry": 0.18, "Vzz_axis": "along b", "isotope": "59Co", "quadrupole_coupling_size_MHz": 40.5, "highest_NQR_line_MHz": 8.64}, "Ni": {"Vzz_1e21_V_per_m2": 2.12, "asymmetry": 0.7, "isotope": "61Ni", "quadrupole_coupling_size_MHz": 8.3, "highest_NQR_line_MHz": 4.47}, "Zn": {"Vzz_1e21_V_per_m2": 2.42, "asymmetry": 0.02, "isotope": "67Zn", "quadrupole_coupling_size_MHz": 7.14, "highest_NQR_line_MHz": 2.14}}}, "ground_state": {"method": "r²SCAN", "program": "our DFT code", "energy_above_hull_meV_per_atom": 72, "magnetic_order": "ferromagnetic", "kind_of_order_is_decided_in_this_method": false}, "notes_on_the_results": {"notes": ["By Löwdin's projections, Co's d orbitals hold 7.73 electrons, and dxy + dx²−y² − (dxz + dyz)/2 − dz² is +0.18, with z along the axis of Vzz. These counts move charge from anions to cations, so they compare only between sites with like neighbours, and to about 0.03 electron. A positive imbalance makes Vzz more positive, but uneven p orbitals, which aren't counted, often outweigh it.", "At Ni and Zn, a coarser mesh of k-points may change the gradient by up to a quarter, or by 0.04 × 10²¹ V/m² where it is small.", "The remaining notes are on the crystal's structure and ground state.", "The magnetic order is undecided, since the lowest states are too close to rank with confidence."]}, "run_times": {"this_property": ["Our DFT code, r²SCAN single point with electric field gradients, 2 runs (4 atoms, spin-polarised): 52 s (8,602 k-points) and 1.9 min (22,080 k-points) on 16 vCPUs (AMD EPYC).", "Our DFT code, r²SCAN single point (4 atoms, 4,760 k-points, spin-polarised): 54 s on 16 vCPUs (Intel Xeon).", "Together these used 59 vCPU-minutes."]}}